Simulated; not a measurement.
{"formula": "La3Zn3Ge2SbO14", "space_group": "P321", "property": "band gap under pressure", "method": {"name": "r²SCAN, from cells of slightly less and more volume with the shape and atoms relaxed, at 0 K", "program": "dft", "known_error": "In our tests of r²SCAN on nine mostly stiff crystals without moments, the gap's dE/d ln V was on average 1.0 eV from the measured one and its dE/dP 7 meV per GPa, though a soft crystal's error per GPa can be many times that."}, "notes": ["The slopes leave out spin–orbit coupling, which can change them.", "The remaining notes are on the crystal's structure and ground state.", "The gap in r²SCAN is typically 20 to 30% too narrow, by our tests."], "caution": "Some of these results are doubtful; see the notes after them.", "values": {"gap_slope_with_pressure_meV_per_GPa": 12.3, "gap_slope_with_log_volume_eV": -1.43, "least_direct_gap_slope_with_log_volume_eV": -1.01, "hydrostatic_bulk_modulus_GPa": 116}, "structure": {"cell": {"a": 8.328, "c": 5.238}, "sites": [["La", "3e", 0.4213, 0, 0], ["Zn", "3f", 0.7633, 0, 0.5], ["Ge", "2d", "1/3", "2/3", 0.5502], ["Sb", "1a", 0, 0, 0], ["O", "2d", "1/3", "2/3", 0.2169], ["O", "6g", 0.0837, 0.2238, 0.2192], ["O", "6g", 0.1516, 0.6811, 0.6994]], "relaxed_in": "r²SCAN", "starting_structure": "a measured one from the Crystallography Open Database"}, "ground_state": {"method": "r²SCAN", "program": "dft", "energy_above_hull_meV_per_atom": 3, "band_gap_eV": 3.55, "band_gap_with_spin_orbit_eV": 3.55, "magnetic_order": "none"}, "notes_on_the_results": {"notes": ["With 2% less and more volume (steps of 0.02 in ln V), and the shape and atoms relaxed, the pressure changes by +2.42 and −2.23 GPa, which is a bulk modulus of 116 GPa. Each 1% of volume changes a by 0.41% and c by 0.18%.", "The r²SCAN gap changes by +28 meV when squeezed and by −29 meV when stretched, so dE/d ln V is −1.43 eV and dE/dP is 12.3 meV per GPa.", "The least direct gap changes by +17 meV when squeezed and by −23 meV when stretched, so its dE/d ln V is −1.01 eV and its dE/dP is 8.7 meV per GPa.", "Its elastic constants didn't settle whether the structure is mechanically stable, and these results are for it with its symmetry kept.", "The remaining notes are on the crystal's structure and ground state.", "The crystal's relaxation began in space group C2 with 23 atoms in the primitive cell, and ended within 0.03 Å of the higher symmetry of space group P321."]}, "run_times": {"this_property": ["r²SCAN relaxation in a fixed cell, 7 runs (23 atoms, 120 k-points): from 24 s (1 step) to 66 s (6 steps) on 16 vCPUs (AMD EPYC), summing to 5.7 min.", "r²SCAN single point with band energies, 3 runs (23 atoms, bands at 39 k-points): from 14 s (36 k-points) to 18 s (32 k-points) on 16 vCPUs (AMD EPYC), summing to 47 s.", "Together these used 1.7 vCPU-hours."]}}